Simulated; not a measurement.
{"formula": "RbK3Mo2O8", "space_group": "P-3m1", "property": "Bader charges", "method": {"name": "r²SCAN, with Bader's analysis of the density", "program": "our DFT code", "known_error": "In our tests on over 100 crystals, our DFT code's and VASP's mean charges of an element differed by 0.01 e in the median, and by about 0.3 e at most, in perchlorates, where our DFT code's match a calculation with all the electrons."}, "notes": ["A Bader charge is not an oxidation state: in a salt it's usually smaller, and in an alloy it also counts how the atoms share the space.", "Our own script averages the atoms' charges, and gives any maximum of the density on a bond between two like atoms of a non-metal or metalloid to those atoms.", "The remaining notes are on the crystal's structure and ground state.", "In a wide-gap oxide of Ti, V, Nb, Ta, Mo or W, the gap in r²SCAN is typically 0 to 15% below the measured edge of absorption, by our tests."], "values": {"mean_charges_e": {"Rb": 0.87, "K": 0.89, "Mo": 2.67, "O": -1.11}, "mean_basin_volumes_Å3": {"Rb": 25.1, "K": 22.3, "Mo": 11.3, "O": 20.3}}, "structure": {"cell": {"a": 6.233, "c": 8.288}, "sites": [["Rb", "1a", 0, 0, 0], ["K", "1b", 0, 0, 0.5], ["K", "2d", "1/3", "2/3", 0.1809], ["Mo", "2d", "1/3", "2/3", 0.6917], ["O", "2d", "1/3", "2/3", 0.4799], ["O", "6i", 0.1799, 0.8201, 0.7676]], "relaxed_in": "r²SCAN", "starting_structure": "a calculated one from the Alexandria database"}, "ground_state": {"method": "r²SCAN", "program": "our DFT code", "energy_above_hull_meV_per_atom": 53, "magnetic_order": "none"}, "run_times": {"this_property": ["Our DFT code, r²SCAN single point with Bader charges (14 atoms, 144 k-points): 24 s on 4 vCPUs (Intel Xeon)."]}}